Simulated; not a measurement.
{"formula": "Ba2MnAlS5", "space_group": "Cmc2_1", "property": "electronic permittivity and Born charges", "method": {"name": "HSE06 perturbation theory, with the ions held, on the structure from r²SCAN+rVV10, in its magnetic order", "program": "dft", "known_error": "In our tests of HSE06 on 15 magnetic insulators, beside four in which it gave no value or didn't finish, the electronic permittivity was typically 6% from the measured one, and no crystal's mean error was much over 10%, except in two compounds of Eu, whose values were 20 and 51% too high."}, "notes": ["The indices and the reflectance, at normal incidence, hold well below the gap and above the vibrations, and the polarisability is by Clausius and Mossotti's relation. A single permittivity is a mean over directions, and the single index and the reflectance follow from the mean electronic permittivity. The principal indices are listed lowest first, and the birefringence is their spread.", "Tensors have x along a and y in the plane of a and b, and a Born tensor is that of the atom at its site's listed position, with a row for each direction of the field. An element's sites are numbered in the structure's order.", "The structure's stability wasn't tested in HSE06.", "The remaining notes are on the crystal's structure and ground state.", "r²SCAN+rVV10 can choose the wrong magnetic order, or give one to a crystal that really has none."], "caution": "Some of these results are doubtful; see the notes after them.", "structure": {"cell": {"a": 3.962, "b": 17.567, "c": 12.552}, "sites": [["Ba", "4a", 0, 0.119, 0], ["Ba", "4a", 0, 0.137, 0.3768], ["Mn", "4a", 0, 0.2094, 0.6622], ["Al", "4a", 0, 0.4297, 0.2504], ["S", "4a", 0, 0.0652, 0.6504], ["S", "4a", 0, 0.291, 0.0434], ["S", "4a", 0, 0.3105, 0.3117], ["S", "4a", 0, 0.3391, 0.6835], ["S", "4a", 0, 0.5015, 0.3937]], "relaxed_in": "r²SCAN+rVV10", "starting_structure": "a calculated one from the Alexandria database"}, "values": {"electronic_permittivity": 6.0, "refractive_index": 2.45, "principal_refractive_indices": [2.287, 2.448, 2.603], "birefringence": 0.316, "reflectance_below_the_gap": 0.177, "electronic_polarisability_Å3_per_formula_unit": 32.6, "electronic_permittivity_tensor": [[6.78, 0, 0], [0, 5.99, 0], [0, 0, 5.23]], "born_charges_e": [{"site": "Ba1", "mean": 2.73, "tensor": [[2.36, 0, 0], [0, 2.88, 0.71], [0, 0.62, 2.96]]}, {"site": "Ba2", "mean": 2.82, "tensor": [[2.55, 0, 0], [0, 2.85, -0.47], [0, 0.07, 3.06]]}, {"site": "Mn", "mean": 2.49, "tensor": [[3.68, 0, 0], [0, 2.04, -0.1], [0, -0.19, 1.76]]}, {"site": "Al", "mean": 2.42, "tensor": [[2.84, 0, 0], [0, 2.36, 1.17], [0, 0.56, 2.06]]}, {"site": "S1", "mean": -1.97, "tensor": [[-2.15, 0, 0], [0, -2.55, 0.15], [0, 0.01, -1.22]]}, {"site": "S2", "mean": -2.87, "tensor": [[-5.12, 0, 0], [0, -0.94, -0.11], [0, 0, -2.56]]}, {"site": "S3", "mean": -1.8, "tensor": [[-1.34, 0, 0], [0, -1.78, -0.12], [0, -0.08, -2.27]]}, {"site": "S4", "mean": -1.56, "tensor": [[-0.93, 0, 0], [0, -1.88, -0.04], [0, 0.09, -1.88]]}, {"site": "S5", "mean": -2.26, "tensor": [[-1.9, 0, 0], [0, -2.97, -0.42], [0, -0.32, -1.93]]}]}, "ground_state": {"method": "r²SCAN+rVV10", "program": "dft", "energy_above_hull_meV_per_atom": 82, "magnetic_order": "antiferromagnetic"}, "notes_on_the_results": {"notes": ["Where the gap without exact exchange is narrow or closed, as it is here, HSE06's electronic permittivity can be far off.", "The remaining notes are on the crystal's structure and ground state.", "Calculated moments can open a gap as narrow as this crystal's in one that is really a metal, as r²SCAN's do in TaSe₂, though a real gap may also be wider."]}, "run_times": {"this_property": ["HSE06 single point (18 atoms, 20 k-points, spin-polarised): 1.9 min on 16 vCPUs (Intel Xeon).", "HSE06 DFPT permittivity and Born charges with their ground state (18 atoms, 20 k-points, further k-points of its own for the field's response, spin-polarised): 12 min on 32 vCPUs (Intel Xeon).", "Together these used 7.1 vCPU-hours."]}}